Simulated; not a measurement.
{"formula": "Te", "space_group": "C2/m", "property": "Seebeck coefficient against doping and temperature", "of": {"carriers": "holes"}, "method": {"name": "Boltzmann equation at a constant relaxation time, on HSE06's bands with spin–orbit coupling, as our own script fitted them to its levels and r²SCAN's", "program": "The DFT code and BoltzTraP2 26.3.1", "known_error": "In our tests on five undoped semimetals at 300 K, it had the wrong sign in two, and missed the measured coefficients by 8 to 79 μV/K, while it gave another, Fe₂VAl, a false gap of about 1 eV. In later tests with the DFT code on ScAs and WSi₂, whose bands overlap by over 1 eV, it had the right signs, and missed their small coefficients by up to 7 μV/K. Our only test on a doped crystal whose bands overlap by over 0.1 eV in r²SCAN was Cu₃SbSe₄, which is really a semiconductor, and there it missed measured coefficients by up to 370 μV/K."}, "notes": ["BoltzTraP2 interpolated the bands from 647 k-points that symmetry leaves distinct, and misses further points near the edges by about 63 meV.", "Each mass is that of one parabolic band with as many holes and the same conductivity or Seebeck coefficient. Those are of the holes alone, and count the undoped crystal's own among them.", "The values without an axis are for grains of all orientations side by side. In so low a symmetry the axes are the conductivity's principal ones, which are found anew at each doping and temperature.", "While one sign of carrier conducts, the coefficient depends on how the relaxation time changes with energy, and not on its length. The second set of values has scattering in proportion to the density of states, which in doped crystals missed measurements by more, nearly always falling short, and sometimes had the wrong sign. Among undoped semimetals it had the measured sign in CoSi, NbP, NbAs, TaAs and ScAs, but on r²SCAN's bands not in Fe₂VAl.", "Doping only moves the Fermi level in the static crystal's bands, which is crude at 10²¹ per cm³. Phonon drag and polarons are left out, and whether the crystal can be so doped or so heated isn't calculated."], "caution": "Some of these results are doubtful; see the notes after them.", "values": {"seebeck_coefficient_microvolt_per_K": null}, "structure": {"cell": {"a": 7.538, "b": 4.272, "c": 5.968, "beta": 90.81}, "sites": [["Te", "2a", 0, 0, 0], ["Te", "4i", 0.3119, 0, 0.3381]], "relaxed_in": "r²SCAN+rVV10", "starting_structure": "a calculated one from the Materials Project"}, "ground_state": {"method": "r²SCAN+rVV10", "program": "dft", "energy_above_hull_meV_per_atom": 58, "magnetic_order": "none"}, "notes_on_the_results": {"notes": ["The interpolation misses further points near the edges by about 63 meV, which is more than our check allows. So the figures are only a guide, and aren't counted as this crystal's values.", "The bands are r²SCAN's, corrected by a fit to HSE06's own levels at 112 k-points. Near the edges the fit misses a point that is left out of it by about 21 meV, on average.", "The bands have an overlap of 0.35 eV, against an overlap of 0.38 eV in r²SCAN with spin–orbit coupling. A narrow gap or an overlap can change much with the method, and these results with it.", "Within 0.3 eV of their top, the valence bands have maxima at a point near k = (1, 0.29, −0.5) (2 valleys), at a point near k = (0.85, 0.35, 0.45) (4 valleys, 0.17 eV lower), at a point near k = (0.64, 0.09, −0.3) (4 valleys, 0.18 eV lower), at a point near k = (0.46, 0.15, 0.15) (4 valleys, 0.23 eV lower) and further off at other points. Here k is in the reciprocal axes of the conventional cell. Valleys with a barrier of under 15 meV between them count as one.", "If the real crystal has a gap, even HSE06 may leave it too narrow or closed, since the structure was relaxed without one, which can move the bonds that set it.", "The undoped crystal's own electrons and holes change the coefficient by 10 μV/K or more up to 10²⁰ per cm³ at 300 K, up to 10²⁰ at 600 K and up to 10²¹ at 900 K, and the second set's often at heavier doping and lower temperature too. Those values hang on the overlap, and on giving electrons and holes the same relaxation time.", "The undoped values hang on the overlap, and the coefficient above all on the assumption that electrons and holes have the same relaxation time.", "The highest power factor is sought among the dopings of 10¹⁷ to 10²¹ per cm³ that give the coefficient the carriers' own sign, and leave the Fermi level within 0.5 eV of the overlap. At 900 K it is still rising at one of those limits. At 300 and 600 K its coefficient is under 100 μV/K in size, so the carriers' own conduction of heat would leave a poor thermoelectric.", "The remaining notes are on the crystal's structure and ground state.", "The crystal lies 58 meV per atom above another structure of this formula, a measured one (COD 9008580) in space group P3_221, whose strongest bonds, judged by their lengths, form chains.", "Spin–orbit coupling takes the ground state's density of states at the Fermi level from 0.16 to 0.20 per eV per atom."]}, "run_times": {"this_property": ["r²SCAN single point (3 atoms, 96 k-points): 4 s on 4 vCPUs (AMD EPYC).", "r²SCAN single point (3 atoms, 2,560 k-points): 10 s on 16 vCPUs (AMD EPYC).", "r²SCAN single point with band energies, 3 runs (3 atoms, 480 k-points): from 8 s (bands at 80 k-points) to 19 s (bands at 612 k-points) on 4 vCPUs (AMD EPYC), summing to 36 s.", "r²SCAN single point with band energies (3 atoms, 480 k-points, bands at 2,188 k-points): 12 s on 16 vCPUs (AMD EPYC).", "r²SCAN+SOC single point with band energies, 8 runs (3 atoms, 600 k-points): from 7 s (bands at 4 k-points) to 16 s (bands at 153 k-points) on 16 vCPUs, summing to 88 s.", "Gaussian-process model of a hybrid's correction to the bands, 5 runs: 1 to 2 s each on 4 vCPUs (Intel Xeon), summing to 6 s.", "HSE06+SOC single point with band energies, 4 runs (3 atoms, 75 k-points, light settings): from 3.6 min (bands at 20 k-points) to 4.5 min (bands at 28 k-points) on 16 vCPUs (AMD EPYC), summing to 16 min.", "BoltzTraP2, band interpolation and Boltzmann transport (3 atoms, 6 bands, 647 irreducible k-points): 12 s on 4 vCPUs (Intel Xeon).", "BoltzTraP2, band interpolation and search for valleys (3 atoms, 6 bands, 647 irreducible k-points): 6 s on 4 vCPUs (Intel Xeon).", "Together these used 4.7 vCPU-hours."]}}